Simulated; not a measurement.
{"subject": "Diffusion of one Ag adatom on Ir(110)", "series": ["Adatoms on Ir(110), in which the adatom changes", "Ag adatoms on metals' fcc (110) faces, in which the substrate's metal changes"], "substrate": "The cell has Ir₈₄ and one adatom, in 10.83 × 11.49 Å at 90°, and is 23.6 Å high. It was cut from the fcc crystal (a = 3.830 Å in PBEsol), with close-packed rows along x, and its lowest 36 atoms are held. The clean slab was relaxed in each semilocal method, also from one random shake, which found nothing lower by over 0.02 eV. No other reconstruction was tried, whatever the real face does.", "method": {"PBEsol": "Plane-wave PAW in the DFT code, with a cutoff of 420 eV (the middle of a smooth one), 3 × 3 k-points centred on Γ, Gaussian smearing of 0.15 eV extrapolated to zero, and a dipole correction. Sites and saddles were run without spin, unless a test of each found a lower magnetic state. Each site and saddle is converged to 0.03 eV/Å on DFT's own forces, and each saddle's DFT curvature along its path is negative or nearly zero, unless a doubt says otherwise. Forces had an SCF tolerance of 1e-6 eV an atom, which is looser than the default. Each energy had the default, and the program's search for lower electronic states. In a magnetic slab that search keeps the order of the slab's moments.", "r²SCAN+rVV10": "Converged in the same way at its own lattice constant (+0.1%), with a cutoff of 570 eV. Its points began at PBEsol's, and it had no search of its own for other sites or paths.", "RPBE": "Converged in the same way at its own lattice constant (+1.5%), with a cutoff of 420 eV. Its points began at PBEsol's, and it had no search of its own for other sites or paths.", "search": "The learned potential PET-MAD-S v1.6.0 and then PET-OMAD-S v1.0.0, corrected to this case's 23 PBEsol points, proposed the structures. From 9 unlike places it found 1 site and traced 2 paths between sites, and 2 exchanges with one surface atom, of which DFT followed the lowest if it came within about 0.6 eV of the hops. Every energy here is DFT's, but which sites a saddle joins, and the stability of each point in other directions, rest on that corrected potential.", "left_out": "The energies have no zero-point or thermal part, and no spin–orbit coupling. The cell is neutral, and the surface has no defects but those named."}, "known_errors": ["Against 87 measured barriers on flat faces, mostly of metals, r²SCAN+rVV10's median error is 26% (0.08 eV), more often too high than too low, which misses our mark of 20%. Between cases that share an adatom or a substrate and differ by over 0.1 eV, it has the right order in 169 of 186 pairs, with a mean error of 47% of the mean difference. The measurements have errors too, and those of different laboratories sometimes differ severalfold. On the 67 that all three have, the median errors are 25% in r²SCAN+rVV10, 26% in PBEsol and 19% in RPBE.", "Against 26 measured adsorption energies of metal atoms, nearly all on metals, r²SCAN+rVV10's median error is 26% (0.53 eV; always guessing the measured median gives 15%), and it binds too strongly in 21. That misses our mark of 10%.", "A harder search from other starts, begun on another potential, was made for 24 random cases of this sort. It changed none of 31 barriers by over 0.03 eV, and 2 more had a value in only one of the searches. Rearranged structures are only met by chance, and it met one over 0.1 eV below the usual search's lowest in 1 of those cases. In one its lowest site was 1.6 eV (20%) higher.", "In 15 random cases on flat metals, two more layers with a finer k-mesh and more vacuum changed barriers by a mean of 0.01 eV (2% of their mean size) and at most 0.03 eV, and adsorption energies by a mean of 0.04 eV (1% or less of their mean size) and at most 0.14 eV. In 1 case the larger cell gave no barrier. In one more the two cells' lowest sites were unlike structures, 2.8 eV apart.", "In 11 random cases on flat metals, a wider cell changed barriers by a mean of 0.01 eV (3% of their mean size) and at most 0.07 eV, and adsorption energies by a mean of 0.04 eV (1% of their mean size) and at most 0.11 eV. In one more the two cells' lowest sites were unlike structures, 1.1 eV apart."], "meanings": "An adsorption energy is from the clean slab and the free atom, and is negative where the atom binds. A barrier for hopping is the highest saddle on the lowest route that was found from the adatom's lowest site to a copy of it, less that site's energy. A structure counts as rearranged, and not as a site, if an atom of the slab has left its place, or if the adatom lies over 2 Å below where it would touch the slab from above (by covalent radii). In an exchange the adatom takes a surface atom's place, and that atom becomes the adatom. Its barrier also counts from the lowest site.", "doubts": ["Some of these results are doubtful; see the notes after them."], "energies_eV": {"barrier for hopping, in the easiest direction": {"PBEsol": 0.521, "r²SCAN+rVV10": 0.463, "RPBE": 0.357}, "barrier for hopping, in any other direction": {"PBEsol": 1.007, "r²SCAN+rVV10": 0.971, "RPBE": 0.671}, "barrier for exchange with a surface atom": {"PBEsol": 1.46, "r²SCAN+rVV10": 1.347, "RPBE": 1.289}, "adsorption energy": {"PBEsol": -3.455, "r²SCAN+rVV10": -3.483, "RPBE": -2.423}}, "agreement_between_methods": ["The barrier for hopping spans 0.164 eV among these 3 methods, or 37% of their mean size.", "The adsorption energy spans 1.060 eV among these 3 methods, or 34% of their mean size.", "Of the easiest hop and exchange, the easiest hop is lower in PBEsol, r²SCAN+rVV10 and RPBE.", "They agree on the sign of each energy that more than one of them gives."], "rates_per_second": {"about": "At 25, 100, 250 and 400 °C, for crossing one copy of that saddle from the site that its barrier counts from, by transition-state theory with no tunnelling or recrossing. Every method takes PBEsol's prefactors, which treat the adatom alone, on a held slab, as a quantum harmonic oscillator. The prefactors haven't been checked against measurements, and an error of 0.1 eV in a barrier changes a rate 49-fold at 25 °C and 5.6-fold at 400 °C.", "hopping, in the easiest direction": {"prefactor": "2.1e12, 2.1e12, 2.1e12, 2.1e12 (from vibrations of 2.2, 3.4 and 4.1 THz at the site, and 3.7 and 3.8 THz across the saddle)", "PBEsol": "3.3e3, 2.0e5, 2.0e7, 2.7e8", "r²SCAN+rVV10": "3.2e4, 1.2e6, 7.4e7, 7.2e8", "RPBE": "2.0e6, 3.2e7, 7.7e8, 4.5e9", "fastest_over_slowest": "5.9e2, 1.6e2, 38, 17"}, "hopping, in any other direction": {"prefactor": "3.1e12, 3.0e12, 3.0e12, 3.0e12 (from vibrations of 2.2, 3.4 and 4.1 THz at the site, and 2.3 and 4.3 THz across the saddle)", "PBEsol": "2.9e-5, 7.6e-2, 6.0e2, 8.8e4", "r²SCAN+rVV10": "1.2e-4, 2.3e-1, 1.3e3, 1.6e5", "RPBE": "1.4e1, 2.6e3, 1.0e6, 2.9e7", "fastest_over_slowest": "4.8e5, 3.5e4, 1.7e3, 3.3e2"}, "exchange with a surface atom": {"prefactor": "2.1e12, 2.1e12, 2.1e12, 2.1e12 (assumed to be that for hopping in the easiest direction, so these rates may be tenfold off or more)", "PBEsol": "4.5e-13, 4.1e-8, 1.8e-2, 2.5e1", "r²SCAN+rVV10": "3.6e-11, 1.4e-6, 2.2e-1, 1.7e2", "RPBE": "3.5e-10, 8.3e-6, 8.1e-1, 4.7e2", "fastest_over_slowest": "7.8e2, 2.0e2, 44, 19"}}, "routes_in_PBEsol": {"barrier for hopping, in the easiest direction": "The route runs along the close-packed rows. On the corrected potential the route has 1 move, of 2.7 Å, and advances by (2.7, 0.0) Å.", "barrier for hopping, in any other direction": "The route runs across the close-packed rows. On the corrected potential the route has 1 move, of 3.8 Å, and advances by (0.0, -3.8) Å.", "barrier for exchange with a surface atom": "On the corrected potential the Ir atom that is pushed out ends 4.9 Å from where the adatom was, across the close-packed rows."}, "sites_and_saddles_in_PBEsol": {"lowest site": {"place": "a hollow of the trough", "nearest_neighbours_A": "1 Ir at 2.73, 4 Ir at 2.78", "height_over_the_clean_slab's_outermost_atom_A": 1.47, "most_displaced_atom_of_the_slab": "Ir, by 0.08 Å", "adatom's_Bader_charge_e": 0.11, "adatom's_Hirshfeld_moment_muB": 0.0, "change_in_the_work_function_eV": -0.15, "atoms_around_the_adatom_A": "Ag 0.00 0.00 0.00; Ir 0.00 0.00 -2.73; Ir -1.37 -1.93 -1.45; Ir -1.37 1.93 -1.45; Ir 1.37 -1.93 -1.45; Ir 1.37 1.93 -1.45; Ir -2.71 0.00 -2.65; Ir 2.72 0.00 -2.65"}, "saddle of the hop in the easiest direction": {"energy_over_the_lowest_site_eV": 0.521, "place": "a long bridge, in the trough", "nearest_neighbours_A": "2 Ir at 2.62", "height_over_the_clean_slab's_outermost_atom_A": 1.74, "most_displaced_atom_of_the_slab": "Ir, by 0.05 Å", "adatom's_Bader_charge_e": 0.16, "adatom's_Hirshfeld_moment_muB": 0.0, "change_in_the_work_function_eV": -0.26, "adatom's_rough_share_of_the_motion_along_the_path": 0.99, "atoms_around_the_adatom_A": "Ag 0.00 0.00 0.00; Ir 0.00 1.96 -1.73; Ir 0.00 -1.96 -1.73; Ir -1.36 0.00 -2.94; Ir 1.36 0.00 -2.94; Ir -2.71 -1.92 -1.74; Ir -2.71 1.92 -1.74; Ir 2.71 -1.92 -1.74; Ir 2.71 1.92 -1.74"}, "saddle of the hop in another direction": {"energy_over_the_lowest_site_eV": 1.007, "place": "a short bridge, on a row", "nearest_neighbours_A": "2 Ir at 2.64", "height_over_the_clean_slab's_outermost_atom_A": 2.28, "most_displaced_atom_of_the_slab": "Ir, by 0.05 Å", "adatom's_Bader_charge_e": 0.12, "adatom's_Hirshfeld_moment_muB": 0.0, "change_in_the_work_function_eV": -0.4, "adatom's_rough_share_of_the_motion_along_the_path": 1.0, "atoms_around_the_adatom_A": "Ag 0.00 0.00 0.00; Ir 1.39 0.00 -2.24; Ir -1.39 0.00 -2.24; Ir 0.00 -1.90 -3.45; Ir 0.00 1.91 -3.45; Ir 1.35 -3.82 -2.28; Ir -1.35 -3.82 -2.28; Ir 1.35 3.83 -2.28; Ir -1.35 3.83 -2.28; Ir 4.07 0.00 -2.28; Ir -4.07 0.00 -2.28"}, "saddle of the exchange": {"energy_over_the_lowest_site_eV": 1.46, "nearest_neighbours_A": "1 Ir at 2.62, 1 Ir at 2.67, 1 Ir at 2.80, 1 Ir at 2.83, 1 Ir at 2.97", "height_over_the_clean_slab's_outermost_atom_A": 1.05, "most_displaced_atom_of_the_slab": "Ir, by 1.56 Å, with its neighbours 1 Ir at 2.45, 1 Ag at 2.62, 1 Ir at 2.63, 1 Ir at 2.64, 1 Ir at 2.67 Å", "adatom's_Bader_charge_e": 0.11, "adatom's_Hirshfeld_moment_muB": 0.0, "change_in_the_work_function_eV": -0.06, "adatom's_rough_share_of_the_motion_along_the_path": 0.19, "atoms_around_the_adatom_A": "Ag 0.00 0.00 0.00; Ir 0.57 -2.54 -0.26; Ir -1.16 0.68 -2.31; Ir 0.22 2.58 -1.05; Ir 1.58 0.66 -2.26; Ir -2.50 -1.23 -1.02; Ir 2.82 -1.32 -1.01; Ir -2.48 2.58 -1.04; Ir 0.23 -1.23 -3.64; Ir -1.11 -3.11 -2.22; Ir 2.93 2.59 -1.04"}, "end of the exchange": {"nearest_neighbours_A": "1 Ir at 2.77, 1 Ir at 2.78, 1 Ir at 2.79, 1 Ir at 2.83, 1 Ir at 2.84, 1 Ir at 2.85, 1 Ir at 2.92, 1 Ir at 2.98", "height_over_the_clean_slab's_outermost_atom_A": 0.39, "most_displaced_atom_of_the_slab": "Ir, by 2.86 Å, with its neighbours 1 Ir at 2.46, 1 Ir at 2.52, 1 Ir at 2.54, 1 Ir at 2.71, 1 Ag at 2.79 Å", "place": "in the place of the atom that it pushed out", "adatom's_Bader_charge_e": 0.15, "adatom's_Hirshfeld_moment_muB": 0.0, "change_in_the_work_function_eV": -0.09, "atoms_around_the_adatom_A": "Ag 0.00 0.00 0.00; Ir -1.29 1.86 -1.59; Ir -2.75 -0.04 -0.39; Ir 1.70 -2.03 0.88; Ir 1.44 1.86 -1.59; Ir 2.82 -0.12 -0.32; Ir -1.31 -1.96 -1.61; Ir 1.42 -1.96 -1.64; Ir 0.07 -0.05 -2.98; Ir 0.08 3.76 -0.40; Ir 0.06 -3.80 -0.34; Ir -2.63 -0.05 -2.99; Ir 2.77 -0.04 -2.99"}}, "clean_surface": {"work_function_eV": {"PBEsol": 5.07, "r²SCAN+rVV10": 5.05, "RPBE": 4.83}, "top_layer's_d_band_centre_from_the_Fermi_level_eV": {"PBEsol": {"Ir": -2.09}}, "largest_Hirshfeld_moment_of_an_atom_muB": {"PBEsol": 0.0, "r²SCAN+rVV10": 0.41, "RPBE": 0.0}}, "free_atom": {"moment_muB": {"PBEsol": 1.0, "r²SCAN+rVV10": 1.0, "RPBE": 1.0}}, "notes_on_the_results": {"doubts": ["For the lowest site, saddle of the hop in the easiest direction, saddle of the hop in another direction, saddle of the exchange and clean slab, the program warned in r²SCAN+rVV10 that it couldn't confirm the electronic state as the lowest.", "The clean slab is magnetic in r²SCAN+rVV10 (up to 0.41 μB on an atom), but not in PBEsol and RPBE. That magnetism may be an error of the functional, which its values then carry."]}, "run_times": ["r²SCAN+rVV10 relaxation of a bulk metal in the DFT code (1 atoms): 12 s on 8 vCPUs (AMD EPYC).", "r²SCAN+rVV10 relaxation of a clean slab (84 atoms): 2,723 s on 16 vCPUs (AMD EPYC).", "PBEsol relaxation of a bulk metal in the DFT code (1 atoms): 8 s on 8 vCPUs (AMD EPYC).", "PBEsol relaxation of a clean slab, 2 runs (84 atoms): 101 to 340 s each on 16 vCPUs (AMD EPYC).", "search for sites and paths on the learned potential PET-MAD-S v1.6.0 (85 atoms): 160 s on 8 vCPUs (Intel Xeon).", "PBEsol single points that steer the search in the DFT code, 3 runs (85 atoms): 16 to 21 s each on one H100.", "search for sites and paths on the learned potential PET-OMAD-S v1.0.0, corrected to the DFT points so far, 2 runs (85 atoms): 226 to 256 s each on 8 vCPUs (AMD EPYC).", "PBEsol points that settle a minimum, and its search for lower states, in the DFT code, 2 runs (85 atoms): 36 to 66 s each on one H100.", "PBEsol points that settle a saddle, and its search for lower states, in the DFT code, 3 runs (85 atoms): 39 to 46 s each on one H100.", "PBEsol single point of a clean slab, with the search for lower states, in the DFT code (84 atoms): 331 s on 16 vCPUs (AMD EPYC).", "PBEsol states of a free atom in the DFT code (1 atoms): 9 s on 8 vCPUs (AMD EPYC).", "PBEsol single points for the adatom's vibrations in the DFT code, 3 runs (85 atoms): 20 to 36 s each on one H100.", "r²SCAN+rVV10 single point of a clean slab, with the search for lower states, in the DFT code (84 atoms): 2,561 s on 16 vCPUs (AMD EPYC).", "r²SCAN+rVV10 states of a free atom in the DFT code (1 atoms): 38 s on 8 vCPUs (AMD EPYC).", "r²SCAN+rVV10 points that settle a minimum, and its search for lower states, in the DFT code (85 atoms): 109 s on one H100.", "r²SCAN+rVV10 points that settle a saddle, and its search for lower states, in the DFT code, 3 runs (85 atoms): 95 to 164 s each on one H100.", "RPBE relaxation of a bulk metal in the DFT code (1 atoms): 9 s on 8 vCPUs (AMD EPYC).", "RPBE relaxation of a clean slab, 2 runs (84 atoms): 121 to 388 s each on 16 vCPUs (AMD EPYC).", "RPBE single point of a clean slab, with the search for lower states, in the DFT code (84 atoms): 353 s on 16 vCPUs (AMD EPYC).", "RPBE states of a free atom in the DFT code (1 atoms): 10 s on 8 vCPUs (AMD EPYC).", "RPBE points that settle a minimum, and its search for lower states, in the DFT code (85 atoms): 36 s on one H100.", "RPBE points that settle a saddle, and its search for lower states, in the DFT code, 3 runs (85 atoms): 36 to 43 s each on one H100."]}